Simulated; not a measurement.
{"formula": "BaPb3Te4", "space_group": "Cmmm", "property": "refractive index and optical absorption", "method": {"name": "r²SCAN+rVV10 by independent particles, moved to HSE06's gap, without excitons, local fields, phonons or spin–orbit coupling", "program": "dft", "known_error": "In our test on PbTe, whose gap spin–orbit coupling nearly closes, this method falsely made it a solar cell of 28% efficiency."}, "notes": ["The onsets share the error of HSE06's gap. In our tests on 56 compounds of Tl, Pb or Bi, HSE06 without spin–orbit coupling missed the measured gap by 0.5 eV on average, and was usually too wide.", "The remaining notes are on the crystal's structure and ground state.", "The ground state's two gaps alone don't show whether spin–orbit coupling has inverted the bands.", "Without spin–orbit coupling, the gap in r²SCAN+rVV10 of a compound of Pb, Bi or Po can be far wider than the real one, as it is in PbTe and Bi₂Te₃.", "With spin–orbit coupling a gap in r²SCAN+rVV10 is usually too narrow, unless the bands are inverted, so it needn't be nearer the real one than the gap without."], "caution": "Some of these results are doubtful; see the notes after them.", "values": {"refractive_index_at_long_wavelengths": 3.75, "electronic_permittivity": 14.0, "refractive_index_at_589_nm": 5.92, "refractive_index_at_589_nm_by_polarisation": {"along a": 5.96, "along b": 5.82, "along c": 6.01}, "birefringence_at_long_wavelengths": 0.056, "birefringence_at_589_nm": 0.195, "abbe_number": null, "onset_of_direct_absorption_at_1_per_μm_eV": 1.66, "onset_above_band_gap_eV": 0.17, "onset_of_direct_absorption_at_10_per_μm_eV": 1.97, "direct_absorption_at_589_nm_per_μm": 22, "efficiency_of_an_ideal_solar_cell_0.5_μm_thick_by_direct_absorption_percent": 26.9}, "structure": {"cell": {"a": 9.391, "b": 13.263, "c": 4.683}, "sites": [["Ba", "2a", 0, 0, 0], ["Pb", "2b", 0.5, 0, 0], ["Pb", "4f", 0.25, 0.25, 0.5], ["Te", "4h", 0.2627, 0, 0.5], ["Te", "4i", 0, 0.2566, 0]], "relaxed_in": "r²SCAN+rVV10", "starting_structure": "a calculated one, made by putting other elements into a structure from the Materials Project or the Crystallography Open Database and relaxing it with the learned potential PET-OMat"}, "ground_state": {"method": "r²SCAN+rVV10", "program": "dft", "energy_above_hull_meV_per_atom": 29, "magnetic_order": "none"}, "notes_on_the_results": {"notes": ["Spin–orbit coupling takes much of HSE06's gap, so this spectrum, which lacks it, may be far from the real one.", "Every transition is moved up by 0.16 eV, which makes the least direct gap 1.50 eV, as in HSE06. That is also its band gap, to within 0.02 eV.", "The transition across r²SCAN+rVV10's least direct gap, at Γ, is allowed: its Kane energy 2|p|²/m is 1.55 eV, as a mean over polarisations (4.7 along a, 0.00 along b and 0.00 along c). Another strong transition lies only 0.12 eV higher, and isn't counted.", "The polarisations' onsets lie close together: their spread, from where one reaches 1 per μm to where all do, is 0.05 eV.", "Up to 9 eV, the mean ε₂, smoothed by 0.1 eV, has peaks of 32 at 2.5 eV and 3.1 at 7.7 eV.", "Light of 589 nm lies above the direct gap, so the index there is the real part of a complex one, which we haven't tested and which can change fast with the wavelength. The mean index doesn't rise from 656 nm to 486, where it is 5.28 and 4.81, so it has no Abbe number.", "Sunlight (AM1.5G) offers 29.2 mA/cm² above the band gap of 1.49 eV, of which a film 500 nm thick on a mirror, with no reflection at its front, absorbs 24.6. With only the radiative loss of a perfect absorber with that gap, a film's efficiency would be 26.9%.", "Spin–orbit coupling, which is left out, narrows the least direct gap by 1.00 eV, and may move the onsets by as much. A solar cell's efficiency could be far from this one."]}, "run_times": {"this_property": ["HSE06 single point with band energies (8 atoms, 54 k-points, bands at 7 k-points): 24 s on 16 vCPUs (AMD EPYC).", "r²SCAN+rVV10 single point with independent-particle optics (8 atoms, 54 k-points, 113 bands, k·p interpolation between the k-points): 71 s on 4 vCPUs (Intel Xeon).", "r²SCAN+rVV10 single point with independent-particle optics (8 atoms, 54 k-points, 1 k-point for the optics, 20 empty bands): 36 s on 4 vCPUs (Intel Xeon).", "Together these used 14 vCPU-minutes."]}}